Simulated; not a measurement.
{"formula": "C13H12F3NO2", "space_group": "P2_1", "property": "Bader charges", "method": {"name": "r²SCAN+rVV10, with Bader's analysis of the density", "program": "our DFT code", "known_error": "In our tests on over 100 crystals, our DFT code's and VASP's mean charges of an element differed by 0.01 e in the median, and by about 0.3 e at most, in perchlorates, where our DFT code's match a calculation with all the electrons."}, "notes": ["Sites are numbered by element in the order of the structure's list, and are given only where an element's atoms differ by 0.05 e or more.", "A Bader charge is not an oxidation state: in a salt it's usually smaller, and in an alloy it also counts how the atoms share the space.", "Our own script averages the atoms' charges, and gives any maximum of the density on a bond between two like atoms of a non-metal or metalloid to those atoms.", "The remaining notes are on the crystal's structure and ground state.", "In a crystal of molecules, the gap in r²SCAN+rVV10 was typically 35 to 45% narrower than by G₀W₀ in our tests."], "values": {"mean_charges_e": {"C": 0.36, "H": 0.07, "O": -1.19, "N": -1.19, "F": -0.68}, "charges_of_unlike_sites_e": {"C1": 1.81, "C2": -0.03, "C3": -0.05, "C4": 0.04, "C5": -0.04, "C6": 0.71, "C7": -0.02, "C8": 0.35, "C9": -0.04, "C10": -0.04, "C11": -0.04, "C12": 0.41, "C13": 1.67, "O1": -1.15, "O2": -1.22}, "mean_basin_volumes_Å3": {"C": 8.9, "H": 6.2, "O": 16.0, "N": 16.3, "F": 15.1}}, "structure": {"cell": {"a": 7.989, "b": 5.316, "c": 13.57, "beta": 90.45}, "sites": [["C", "2a", 0.0302, 0, 0.1447], ["C", "2a", 0.149, 0.9932, 0.3184], ["C", "2a", 0.1844, 0.0714, 0.5352], ["C", "2a", 0.1829, 0.0323, 0.2083], ["C", "2a", 0.2137, 0.0911, 0.636], ["C", "2a", 0.227, 0.2235, 0.3639], ["C", "2a", 0.2482, 0.2523, 0.4706], ["C", "2a", 0.2531, 0.303, 0.2021], ["C", "2a", 0.3059, 0.2921, 0.6733], ["C", "2a", 0.3402, 0.455, 0.5089], ["C", "2a", 0.3677, 0.4748, 0.6095], ["C", "2a", 0.3804, 0.0627, 0.9274], ["C", "2a", 0.4241, 0.3111, 0.1535], ["H", "2a", 0.0152, 0.9854, 0.3352], ["H", "2a", 0.1132, 0.9134, 0.5066], ["H", "2a", 0.1648, 0.949, 0.6854], ["H", "2a", 0.1696, 0.4322, 0.1627], ["H", "2a", 0.2044, 0.8181, 0.3453], ["H", "2a", 0.2767, 0.8985, 0.1825], ["H", "2a", 0.2867, 0.0027, 0.874], ["H", "2a", 0.3303, 0.3104, 0.7515], ["H", "2a", 0.3673, 0.2616, 0.944], ["H", "2a", 0.3706, 0.947, 0.9933], ["H", "2a", 0.3919, 0.5926, 0.4586], ["H", "2a", 0.4379, 0.6325, 0.639], ["O", "2a", 0.4541, 0.5354, 0.1136], ["O", "2a", 0.4775, 0.6384, 0.8459], ["N", "2a", 0.2777, 0.3917, 0.3031], ["F", "2a", 0.0314, 0.2635, 0.8499], ["F", "2a", 0.0621, 0.0455, 0.0488], ["F", "2a", 0.0953, 0.6562, 0.8295]], "relaxed_in": "r²SCAN+rVV10", "starting_structure": "a measured one from the Crystallography Open Database"}, "ground_state": {"method": "r²SCAN+rVV10", "program": "our DFT code", "energy_above_hull_meV_per_atom": 261, "magnetic_order": "none"}, "notes_on_the_results": {"notes": ["The remaining notes are on the crystal's structure and ground state.", "Its volume ends 6% smaller than in the measured structure from which it began. The calculation leaves out thermal and zero-point expansion."]}, "run_times": {"this_property": ["Our DFT code, r²SCAN+rVV10 single point with Bader charges (62 atoms, 72 k-points): 27 s on 16 vCPUs (AMD EPYC)."]}}